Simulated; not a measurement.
{"formula": "KCN", "space_group": "Pmmn", "property": "spin–orbit splittings at the band edges", "method": {"name": "r²SCAN with spin–orbit coupling", "program": "dft", "known_error": "In our tests on 11 semiconductors with no atom heavier than tellurium, r²SCAN's split-off energies were typically 5% under the measured ones (in Carrier and Wei, arXiv:cond-mat/0403409), while its gaps are usually too narrow, and its spin splittings have had only one test against measurement (Sakano et al., arXiv:1205.3005)."}, "notes": ["The bands, and so the gap, were made self-consistent with spin–orbit coupling, with no atom moved.", "The crystal has an inversion, which with time reversal keeps every level twofold, so no band's spins are split.", "Coordinates of k are in the reciprocal axes of the conventional cell.", "The remaining notes are on the crystal's structure and ground state.", "The gap in r²SCAN is typically 20 to 30% too narrow, by our tests."], "structure": {"origin_choice": 2, "cell": {"a": 4.199, "b": 6.085, "c": 5.3}, "sites": [["K", "2a", 0.25, 0.25, 0.225], ["C", "2b", 0.25, 0.75, 0.3593], ["N", "2b", 0.25, 0.75, 0.1387]], "relaxed_in": "r²SCAN", "starting_structure": "a calculated one from the Materials Cloud three-dimensional crystals database, as copied in the data set Massive Atomic Diversity"}, "values": {"r²SCAN_gap_without_the_coupling_eV": 5.68, "r²SCAN_gap_with_the_coupling_eV": 5.68, "valence_top_at": "zone-boundary point k = (0, 0, 0.5)", "conduction_bottom_at": "Γ", "valence_spin_splitting_meV": 0, "valence_spin_splitting_coefficient_α_eV_Å": 0, "conduction_spin_splitting_meV": 0, "conduction_spin_splitting_coefficient_α_eV_Å": 0}, "ground_state": {"method": "r²SCAN", "program": "dft", "energy_above_hull_meV_per_atom": 121, "magnetic_order": "none"}, "notes_on_the_results": {"notes": ["Without the coupling, neither edge is a threefold level that lies clear of the other bands, so no split-off energy is given."]}, "run_times": {"this_property": ["r²SCAN+SOC single point with band energies (6 atoms, 72 k-points, with a search for the band edges over many further k-points): 6 s on 16 vCPUs (AMD EPYC)."]}}